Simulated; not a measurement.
{"formula": "Mn2(PO4)3", "space_group": "R-3", "property": "plasma frequency and Fermi velocity", "method": {"name": "r²SCAN+U (U = 1.7 eV on Mn)", "program": "The DFT code and BoltzTraP2 26.3.1", "known_error": "In our tests on 28 metals, its plasma frequencies missed the measured ones by 13% in the median and were mostly too high, most of all in the magnets Fe and FeSn, at 1.7 and 2.6 times the measured."}, "notes": ["BoltzTraP2 interpolated the bands from 1922 irreducible k-points. The sums over the Fermi surface are at 300 K, without spin–orbit coupling. The plasma frequency is Drude's, unscreened. All electrons are taken to have one mean free path λ, which isn't calculated. Correlations that make electrons heavier are left out.", "These figures depend on the U, and this method can leave a real Mott insulator metallic.", "These are the figures of the magnetic order that is given, and can change much with that order.", "The remaining notes are on the crystal's structure and ground state.", "r²SCAN+U can choose the wrong magnetic order, or give one to a crystal that really has none."], "caution": "The crystal's structure or ground state is in some doubt; see the notes after the results.", "values": {"plasma_frequency_eV": 0.45, "rms_fermi_velocity_1e5_m_per_s": 0.44, "resistivity_times_mean_free_path_1e-16_ohm_m2": 118, "lowest_plasma_frequency_eV": 0.39, "highest_plasma_frequency_eV": 0.54, "resistivity_times_mean_free_path_along_best_axis_1e-16_ohm_m2": 83.3, "resistivity_times_mean_free_path_along_worst_axis_1e-16_ohm_m2": 148, "spin_polarisation_of_current_percent": -100}, "structure": {"cell": {"a": 8.086, "c": 21.431}, "sites": [["Mn", "6c", 0, 0, 0.14], ["Mn", "6c", 0, 0, 0.3531], ["P", "18f", 0.0005, 0.2853, 0.7494], ["O", "18f", 0.0033, 0.8104, 0.1889], ["O", "18f", 0.0331, 0.1989, 0.0875], ["O", "18f", 0.0833, 0.2168, 0.6972], ["O", "18f", 0.092, 0.2218, 0.403]], "relaxed_in": "r²SCAN+U (U = 1.7 eV on Mn)", "starting_structure": "a calculated one from the Materials Project"}, "ground_state": {"method": "r²SCAN+U", "program": "dft", "energy_above_hull_meV_per_atom": 82, "magnetic_order": "ferrimagnetic", "kind_of_order_is_decided_in_this_method": false}, "notes_on_the_results": {"notes": ["The plasma frequency is 0.39 eV in the ab plane and 0.54 along c, with a root mean square of 0.45.", "The resistivity times λ is 148 × 10⁻¹⁶ Ω m² in the ab plane and 83.3 along c, with a harmonic mean of 118.", "The mean plasma frequency is 0.01 eV for the majority spin and 0.45 eV for the minority spin, which add in squares. In these sums the two spins have 0.00 and 0.46 states per eV and atom. With one relaxation time, the current's spin polarisation is 100%, in favour of the minority spin.", "The remaining notes are on the crystal's structure and ground state.", "The magnetic order is undecided, since the lowest states are too close to rank with confidence.", "The ground state's Fermi level lies about 0.1 eV below a gap of about 1.9 eV, with 2 holes between them for every 34 atoms.", "The crystal comes out as a metal with its U, which suits insulators: a U favours moments, and an order of charges or orbitals that would open a gap can be missed."]}, "run_times": {"this_property": ["r²SCAN+U single point with band energies, 12 runs (34 atoms, 6×6×6 k-mesh, spin-polarised): from 2.1 min (bands at 112 k-points) to 6.3 min (bands at 384 k-points) on 16 vCPUs (AMD EPYC), summing to 62 min.", "BoltzTraP2, band interpolation and Boltzmann transport, 4 runs (34 atoms, 18 bands): from 4 s (112 irreducible k-points) to 22 s (1,922 irreducible k-points) on 4 vCPUs, summing to 39 s.", "Together these used 16 vCPU-hours."]}}